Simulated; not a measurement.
{"formula": "SrBeF4", "space_group": "P2_1/c", "property": "Seebeck coefficient against doping and temperature", "of": {"carriers": "electrons"}, "method": {"name": "Boltzmann equation at a constant relaxation time, on HSE06's bands with spin–orbit coupling, as our own script fitted them to its levels and r²SCAN's", "program": "The DFT code and BoltzTraP2 26.3.1", "known_error": "In our only tests with gaps over 1 eV in r²SCAN, on three oxides and TiCoSb, whose gaps reach 2.2 eV, it fell short of all 14 measured coefficients, typically by a third. Our checks add no k-points between the lines that a note describes, so a value can occasionally be off by several times what they show, above all where many bands cross near an edge, as in a supercell."}, "notes": ["Each mass is that of one parabolic band with as many electrons and the same conductivity or Seebeck coefficient.", "The values without an axis are for grains of all orientations side by side. In so low a symmetry the axes are the conductivity's principal ones, which are found anew at each doping and temperature.", "While one sign of carrier conducts, the coefficient depends on how the relaxation time changes with energy, and not on its length. The second set of values has scattering in proportion to the density of states, which in doped crystals missed measurements by more, nearly always falling short, and sometimes had the wrong sign.", "The highest power factor is sought among the dopings of 10¹⁷ to 10²¹ per cm³ that give the coefficient the carriers' own sign, and leave the Fermi level within 0.5 eV of the gap.", "Doping only moves the Fermi level in the static crystal's bands, which is crude at 10²¹ per cm³. Phonon drag and polarons are left out, and whether the crystal can be so doped or so heated isn't calculated.", "The remaining notes are on the crystal's structure and ground state.", "The gap of a halide in r²SCAN is typically 25 to 35% too narrow, by our tests."], "values": {"net_doping_per_cm3": [1e+18, 1e+19, 1e+20, 1e+21], "seebeck_coefficient_microvolt_per_K": {"300 K": [-414, -222, -73, null], "600 K": [-504, -308, -131, null], "900 K": [-557, -360, -174, null]}, "seebeck_coefficient_with_scattering_by_density_of_states_microvolt_per_K": {"300 K": [-370, -182, -50, null], "600 K": [-458, -264, -96, null], "900 K": [-510, -313, -133, null]}, "seebeck_coefficient_by_axis_microvolt_per_K": {"best conducting": {"300 K": [null, -222, -74, null], "600 K": [-504, -308, -132, null], "900 K": [-558, -360, -175, null]}, "second": {"300 K": [-413, null, null, null], "600 K": [-504, -308, -131, null], "900 K": [-557, -360, -174, null]}, "third": {"300 K": [-414, -222, -73, null], "600 K": [-504, -308, -131, null], "900 K": [-556, -359, -173, null]}}, "conductivity_over_relaxation_time_1e18_per_ohm_m_s": {"300 K": [0.052, 0.52, 5.0, null], "600 K": [0.051, 0.51, 5.0, null], "900 K": [0.05, 0.5, 4.9, null]}, "conductivity_over_relaxation_time_by_axis_1e18_per_ohm_m_s": {"best conducting": {"300 K": [null, 0.55, 5.4, null], "600 K": [0.054, 0.54, 5.3, null], "900 K": [0.053, 0.53, 5.2, null]}, "second": {"300 K": [0.052, null, 5.0, null], "600 K": [0.051, 0.51, 5.0, null], "900 K": [0.05, 0.5, 4.9, null]}, "third": {"300 K": [0.049, 0.49, 4.8, null], "600 K": [0.048, 0.48, 4.7, null], "900 K": [0.047, 0.47, 4.6, null]}}, "fermi_level_above_the_conduction_band_bottom_eV": {"300 K": [-0.06, 0.01, 0.14, null], "600 K": [-0.17, -0.05, 0.12, null], "900 K": [-0.31, -0.12, 0.09, null]}, "conductivity_mass_in_electron_masses": {"300 K": [0.54, 0.55, 0.56, null], "600 K": [0.55, 0.56, 0.57, null], "900 K": [0.56, 0.57, 0.57, null]}, "seebeck_mass_in_electron_masses": {"300 K": [0.54, 0.54, 0.54, null], "600 K": [0.54, 0.54, 0.55, null], "900 K": [0.54, 0.55, 0.55, null]}, "highest_power_factor_over_relaxation_time_1e10_W_per_m_K2_s": {"300 K": null, "600 K": 8.6, "900 K": 15}, "doping_at_that_power_factor_per_cm3": {"300 K": null, "600 K": 1e+20, "900 K": 2e+20}, "seebeck_coefficient_at_that_power_factor_microvolt_per_K": {"300 K": null, "600 K": -134, "900 K": -134}, "gap_of_these_bands_eV": 9.99}, "structure": {"cell": {"a": 5.315, "b": 8.209, "c": 8.572, "beta": 127.76}, "sites": [["Sr", "4e", 0.0357, 0.1907, 0.3334], ["Be", "4e", 0.4318, 0.5475, 0.6835], ["F", "4e", 0.2064, 0.0889, 0.6794], ["F", "4e", 0.2395, 0.6811, 0.528], ["F", "4e", 0.3036, 0.5464, 0.8047], ["F", "4e", 0.4105, 0.1221, 0.1009]], "relaxed_in": "r²SCAN", "starting_structure": "a calculated one from the Materials Project"}, "ground_state": {"method": "r²SCAN", "program": "dft", "energy_above_hull_meV_per_atom": 7, "magnetic_order": "none"}, "notes_on_the_results": {"notes": ["The bands are r²SCAN's, corrected by a fit to HSE06's own levels at 38 k-points. Near the edges the fit misses a point that is left out of it by about 1 meV, on average.", "The bands have a gap of 9.99 eV, against a gap of 8.62 eV in r²SCAN with spin–orbit coupling.", "Within 0.3 eV of their bottom, the conduction bands have minima at Γ (one valley).", "The sums count the calculated bands' states within 1.2 eV of the band edges, with BoltzTraP2's limit on the Fermi function's argument (fd._FD_XMAX) set to 60. For the second set, our script finds the mean squared velocity at each energy in bins of 0.005 meV, on up to eight randomly shifted k-meshes.", "BoltzTraP2 interpolated the bands from 415 k-points that symmetry leaves distinct, and misses further points near the edges by about 1 meV. The crystal's lattice planes lie up to 8.2 Å apart, so each k-point near a band edge was put on a line of 12 across the zone, at right angles to those planes. As a check, the sums were repeated with lines of half as many, and with a Fourier series that is smoother from one line to the next, each time with other random shifts. That changes the given tables of Seebeck coefficients and conductivities by 5% or less, with a coefficient's size taken as at least 86 μV/K and at most 500. Any that it changes by over 5%, or doesn't give, is null, as is an axis's coefficient wherever its conductivity is. So is any mass or power factor that rests on one, or itself changes by over 10%, or whose best doping isn't settled.", "A Seebeck coefficient is also null where the Fermi level would lie over 0.5 eV beyond the gap, which wasn't calculated.", "The remaining notes are on the crystal's structure and ground state.", "The crystal lies 7 meV per atom above another structure of this formula, one built by analogy with a form of SrBeH₄, in space group P2_1/c too but with its atoms arranged differently."]}, "run_times": {"this_property": ["r²SCAN+SOC single point with band energies, 4 runs (24 atoms, 36 k-points): from 28 s (bands at 8 k-points) to 63 s (bands at 74 k-points) on 16 vCPUs (Intel Xeon), summing to 3.1 min.", "Gaussian-process model of a hybrid's correction to the bands, 3 runs: 1 s each on 4 vCPUs (AMD EPYC), summing to 3 s.", "HSE06+SOC single point with band energies, 2 runs (24 atoms, 12 k-points, light settings): 3.2 min (bands at 12 k-points) and 4.8 min (bands at 18 k-points) on 16 vCPUs (Intel Xeon).", "r²SCAN+SOC single point with band energies, 3 runs (24 atoms, 36 k-points): from 63 s to 3.4 min (both of those: bands at 96 k-points) on 16 vCPUs (Intel Xeon), summing to 6.6 min.", "BoltzTraP2, band interpolation and Boltzmann transport, 3 runs (24 atoms, 26 bands): from 50 s to 83 s (both of those: 415 irreducible k-points) on 4 vCPUs (AMD EPYC), summing to 3.2 min.", "BoltzTraP2, band interpolation and search for valleys (24 atoms, 26 bands, 134 irreducible k-points): 5 s on 4 vCPUs (AMD EPYC).", "Together these used 5.0 vCPU-hours."]}}